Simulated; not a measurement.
{"formula": "SrAg6Sn6", "space_group": "Immm", "property": "orbital make-up of the electronic states", "method": {"name": "r²SCAN, with Löwdin's projections of the states", "program": "our DFT code", "known_error": "In our tests on 61 crystals, our DFT code and VASP agreed within 0.05 eV on a centre and 1 point on a share nine times in ten, but another choice of orbitals often changes a share by 10 to 60% of itself, and typically moves a centre by 0.1 eV, or by 0.3 for an early metal's d and 0.7 for a metal's p."}, "notes": ["Our DFT code projects the states on free atoms' orbitals, made orthogonal by Löwdin's method, and our own script averages over energy, so counts and shares are approximate.", "A shell's centre is the mean energy of the middle 80% of its filled states, over all its element's atoms, and its marks are the means around their 10% and 90% points. Its count includes its share of the bonds, so a formally empty shell has one too.", "Energies are from the Fermi level, and states are counted down to −12 eV, or −17 for Sn 5s and Sn 5p. A shell may have gaps between its marks, so its centre is a mean and needn't be a level. Weight in a distant band can pull a mark far out, and the centre too.", "Densities of states are of both spins, and are converged to about 5%, except beside narrow peaks and in dips. Those at the Fermi level are averaged over about 0.1 eV, so beside a steep edge they take in its tail.", "The rest of the states lies in shells that aren't named, such as most elements' outer s, or in no orbital, as between the atoms. Most metals' empty p shells aren't projected on, so their neighbours' counts and shares take in part of that weight.", "The empty d shell of Sr is projected on for the shares, and not for the counts.", "The d shell of Sr is wide enough to take in part of the neighbours' states, so its weight at the Fermi level can be too high.", "These states are calculated without spin–orbit coupling, which would split Sn 5p.", "The remaining notes are on the crystal's structure and ground state.", "r²SCAN puts grey tin, the reference for Sn, about 0.1 eV per atom too far below white tin, the metal (against the real difference in Mehl et al., arXiv:2010.07168). So a metal's formation energy can be about 0.1 eV too high for each Sn atom, as our fit to measured intermetallics also finds, with a wide scatter. That changes its energy above the hull only where elemental Sn is a competing phase."], "structure": {"cell": {"a": 5.981, "b": 9.635, "c": 10.196}, "sites": [["Sr", "2a", 0, 0, 0], ["Ag", "4h", 0, 0.2563, 0.5], ["Ag", "8k", 0.25, 0.25, 0.25], ["Sn", "4g", 0, 0.3482, 0], ["Sn", "4i", 0, 0, 0.3416], ["Sn", "4j", 0.5, 0, 0.1731]], "relaxed_in": "r²SCAN", "starting_structure": "a calculated one from the Alexandria database"}, "values": {"filled_shells": {"Ag 4d": {"electrons_per_atom": 9.8, "centre_eV": -5.31, "lower_mark_eV": -6.3, "upper_mark_eV": -4.2}, "Sn 5s": {"electrons_per_atom": 1.7, "centre_eV": -7.19, "lower_mark_eV": -9.8, "upper_mark_eV": -1.9}, "Sn 5p": {"electrons_per_atom": 2.9, "centre_eV": -3.13, "lower_mark_eV": -7.0, "upper_mark_eV": -0.7}}, "states_at_the_fermi_level_per_eV_per_atom": 0.31, "mean_states_per_eV_per_atom_in_ranges_from_the_fermi_level": {"−1.5 to 0 eV": 0.34, "−0.3 to 0 eV": 0.31, "0 to 0.3 eV": 0.32, "0 to 1.5 eV": 0.36}, "shares_at_the_fermi_level_percent": {"Sn 5p": 58, "Sn 5s": 13, "Sr 4d": 8, "Ag 4d": 8, "the rest": 14}, "states_at_the_fermi_level_per_eV_per_atom_of_its_element": {"Sr 4d": 0.32, "Ag 4d": 0.052, "Sn 5s": 0.088, "Sn 5p": 0.39}}, "ground_state": {"method": "r²SCAN", "program": "our DFT code", "energy_above_hull_meV_per_atom": 71, "magnetic_order": "none"}, "notes_on_the_results": {"notes": ["Within 1.5 eV of the Fermi level the density of states, per eV and atom and averaged over about 0.1 eV, is highest (0.56) at the upper end of that range. Within 1.5 eV of the Fermi level it is lowest (0.27) at +0.70 eV."]}, "run_times": {"this_property": ["Our DFT code, r²SCAN single point with density of states, 2 runs (13 atoms, 7×7×7 k-mesh, 13×13×13 k-mesh for the density of states): 52 to 64 s each on 16 vCPUs (AMD EPYC).", "Of these, the runs added for the analysis of the shells (methods run: r²SCAN) used 17 vCPU-minutes.", "Of these, the runs added for the analysis of the Fermi level (methods run: r²SCAN) used 14 vCPU-minutes.", "A calculation may also rest on runs that weren't added for it."]}}